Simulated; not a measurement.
{"formula": "FeH3", "space_group": "Pm-3m", "property": "optical response and colour of a metal", "method": {"name": "r²SCAN", "program": "dft", "known_error": "In our tests on 21 metals, its reflectance near 633 nm missed the measured one by 4 percentage points in the median, but by 19 to 28 in copper, TiN and AuAl₂, and in an earlier test by 38 in VN."}, "notes": ["The spectrum is that of independent particles, without local fields or spin–orbit coupling. The free electrons' damping isn't calculated, but taken as 0.1 eV. The transitions between bands are smeared by 0.1 eV, and their lifetimes, which would smooth peaks and dips, are left out.", "A reflectance is a flat surface's at normal incidence, and the colour is that of its mirror reflection in daylight. They and ε are means over polarisations. The film is free-standing and has that mean ε, and the sunlight is AM1.5G. The sphere is far smaller than the wavelength, and a value for a range is a mean over photon energy. The dip is the lowest clear local minimum from 390 to 750 nm, and its place is only rough.", "These are the figures of the magnetic order that is given, and can change much with that order. The plasma energy and colour can be far off if the moments are false. Its magnetic order, with its orbitals, has less symmetry than the structure, and so adds to any difference between polarisations. Domains, or warmth, would average that part out.", "The lowest plasmon is taken as the first energy at which ε₁ rises through zero with an ε₂ under 2, or under 5 if that zero is sharp. The strongest peak of energy loss can lie far higher. Over 8 eV ε₁ often grazes zero, so the plasmon can be many eV wide, and another zero could have counted. Its energy hasn't been tested against measurement.", "The remaining notes are on the crystal's structure and ground state.", "r²SCAN can give a metal moments that are too large, or that the real one lacks, and can choose the wrong order."], "caution": "The crystal's structure or ground state is in some doubt; see the notes after the results.", "structure": {"cell": {"a": 2.664}, "sites": [["Fe", "1a", 0, 0, 0], ["H", "3c", 0, 0.5, 0.5]], "relaxed_in": "r²SCAN", "starting_structure": "a calculated one from the Open Quantum Materials Database"}, "values": {"unscreened_plasma_energy_of_free_electrons_eV": 5.35, "polarisation_of_plasmon_and_onset": "in the direction in which the crystal conducts best", "lowest_plasmon_eV": 22.41, "interband_onset_eV": null, "reflectance_percent": {"450 nm": 38, "550 nm": 41, "633 nm": 50, "650 nm": 51}, "permittivity_at_633_nm": {"ε1": -2.3, "ε2": 11}, "dip_in_reflectance": {"wavelength_nm": 490, "reflectance_percent": 36}, "interband_ε2": {"0.5 eV": 17, "0.75 eV": 21, "1 eV": 29, "1.25 eV": 25, "1.5 eV": 17, "2 eV": 10, "3 eV": 12, "5 eV": 8.4}, "plasmonic_quality_−ε1/ε2_at_633_nm": 0.22, "colour_CIELAB": {"L*": 71, "a*": 7, "b*": 5, "C*": 9}, "sunlight_absorbed_by_an_opaque_piece_percent": 45, "daylight_through_a_10_nm_film_percent": 41, "width_of_hyperbolic_range_eV": null, "absorption_of_a_small_sphere_in_water_um2_per_um3": {"400 to 700 nm": 18, "700 to 1350 nm": 7.2}, "mean_interband_ε2_from_800_to_2500_nm": 23}, "ground_state": {"method": "r²SCAN", "program": "dft", "energy_above_hull_meV_per_atom": 391, "magnetic_order": "antiferromagnetic"}, "notes_on_the_results": {"notes": ["The free electrons' plasma energy is 5.35 eV (6.1 along a, 5.0 along c and 5.0 along b). The plasmon is given for light polarised in the direction in which the crystal conducts best. That polarisation's ε₁ first rises through zero at 2.39 eV, but with an ε₂ of 7.8 that is too damped to count as a plasmon. The lowest zero that is sharp, or has little loss, is the plasmon at 22.41 eV.", "Up to 8 eV, the mean ε₂ of the transitions between bands has local peaks of 31 at 1.1 eV, 12 at 3.0 eV and 10 at 6.4 eV. For light polarised in the direction in which the crystal conducts best, the ε₂ of the transitions between bands is already over 1 at 0.3 eV, the lowest energy that is looked at, so no onset is given. A clear window, in which it stays under 1 just above the plasmon, is looked for only where the plasmon lies under 5 eV.", "At 633 nm, by axis, ε is −11 + 11i along a, 1.8 + 11i along b and 1.8 + 11i along c. Depending on the polarisation, the reflectance runs from 40 to 69%, a contrast of 28 points by the unrounded values.", "Between 0.5 and 5 eV, a small sphere of it in water absorbs with its most prominent peak at 2.28 eV, where its cross-section for each volume is 21 μm² per μm³ and ε is −2.1 + 7.9i for the polarisation that absorbs most. By 5 eV that cross-section has risen further, to 59. The sphere's plasmon needs ε₁ near −3.5 and a small ε₂.", "From 4.03 eV to 4.95 eV, ε₁ is negative for one polarisation and positive for another, and that is the widest of several such stretches. But to count as hyperbolic it has to be larger in size than ε₂ in both, and no such range is 0.05 eV wide. Within that stretch it comes nearest at 4.44 eV, where ε is −2.8 + 9.2i along a and 3.3 + 11i along b.", "The order of its spins splits polarisations that the structure makes alike, so its contrast between polarisations and any hyperbolic range may owe something to that order, and aren't given as values.", "The remaining notes are on the crystal's structure and ground state.", "In its magnetic order, a distortion strains the crystal by up to 1.6%, which is averaged out in the structure that is given."]}, "run_times": {"this_property": ["r²SCAN single point with independent-particle optics (8 atoms, 2,106 k-points, 1,053-point k-mesh for the optics, 49 bands, k·p interpolation between the k-points, spin-polarised): 56 s on 4 vCPUs (AMD EPYC)."]}}